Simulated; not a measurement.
{"formula": "LiPt2", "space_group": "Fd-3m", "property": "relaxed structure and formation energy", "method": {"name": "r²SCAN", "program": "our DFT code", "known_error": "On alloys and other crystals with few anions or none in our tests, it missed measured formation enthalpies by 0.05 eV per atom and volumes by 1.5% on average. Its competing phases and elements may have used one too. Put on one zero, their energies agreed within 0.13 meV per atom in nine of ten, but about one magnetic run in fifty ended in another state."}, "notes": ["A learned potential took the relaxation's first steps, and DFT finished it. No distortion of lower symmetry was looked for, except any that an order of spins or orbitals brings, so the crystal may be unstable against one.", "The values with spin–orbit coupling rest on a further run, with no atom moved. All the others leave it out. In our tests on six compounds, our DFT code and VASP differed by 0.01 eV per atom on average in the coupling's effect on the formation energy.", "The hull is built from a list of measured and predicted phases of these elements, in the same method. Most of those were relaxed by a learned potential and then loosely by DFT, which in a few left the potential's cell as it was.", "In our tests the cohesive energies of 22 transition metals missed by 0.4 eV per atom on average, and a compound carries its elements' errors in proportion.", "The states at the Fermi level are averaged over about 0.1 eV.", "The formation energy is relative to bcc Li and fcc Pt.", "Our list of phases has no other structure of this formula, so none was compared."], "structure": {"origin_choice": 2, "cell": {"a": 7.378}, "sites": [["Li", "8a", 0.125, 0.125, 0.125], ["Pt", "16d", 0.5, 0.5, 0.5]], "relaxed_in": "r²SCAN", "before_relaxation": {"source": "a calculated one from the Materials Project", "space_group": "Fd-3m", "origin_choice": 2, "cell": {"a": 7.377}, "sites": [["Li", "8a", 0.125, 0.125, 0.125], ["Pt", "16d", 0.5, 0.5, 0.5]]}}, "values": {"formation_energy_eV_per_atom": -0.468, "energy_above_hull_meV_per_atom": 74, "cohesive_energy_eV_per_atom": 4.78, "band_gap_eV": 0.0, "states_at_fermi_level_per_eV_per_atom": 0.35, "unenhanced_sommerfeld_coefficient_mJ_per_K2_per_mol_of_atoms": 0.83, "density_g_per_cm3": 13.13, "volume_Å3_per_atom": 16.74, "magnetic_order": "none", "formation_energy_with_spin_orbit_eV_per_atom": -0.439, "band_gap_with_spin_orbit_eV": 0.0, "states_at_fermi_level_with_spin_orbit_per_eV_per_atom": 0.41, "dimensions_of_bonding": 3, "is_polar": false, "nearest_neighbours_Å": {"Pt–Pt": 2.61, "Li–Pt": 3.06}, "neighbours": {"Li": "12 Pt at 3.06 Å and 4 Li at 3.19 Å", "Pt": "6 Pt at 2.61 Å and 6 Li at 3.06 Å [icosahedron]"}, "lowest_mixture_of_other_formulas": [{"formula": "Li3Pt5", "space_group": "R-3m", "share_of_atoms": 0.667, "formation_energy_eV_per_atom": -0.578, "structure_is_from": "Alexandria"}, {"formula": "LiPt3", "space_group": "Cmmm", "share_of_atoms": 0.333, "formation_energy_eV_per_atom": -0.47, "structure_is_from": "Alexandria"}], "energy_above_that_mixture_meV_per_atom": 74}, "measured": ["Measured: volume 18.29 Å³/atom (diffraction)."], "notes_on_the_results": {"notes": ["The relaxed crystal is itself among the listed phases, one from the Materials Project, and the Materials Project or the COD lists a sample in its space group.", "No lower state came from starting with parallel spins."]}, "run_times": {"relaxation_and_ground_state": ["The learned potential PET-MAD, first guess at the structure, which DFT may not use (6 atoms): 9 s on 4 vCPUs (AMD EPYC).", "Our DFT code, r²SCAN single point, 5 runs (6 atoms): from 5 s (7×7×7 k-mesh, light settings) to 7 s (7×7×7 k-mesh, spin-polarised, light settings) on 4 vCPUs (AMD EPYC), summing to 33 s.", "Our DFT code, r²SCAN relaxation (6 atoms, 7×7×7 k-mesh, 4 steps): 10 s on 4 vCPUs (AMD EPYC).", "Our DFT code, r²SCAN single point with band energies (6 atoms, 432 k-points, bands at 96 k-points): 10 s on 4 vCPUs (AMD EPYC).", "Our DFT code, r²SCAN single point with density of states (6 atoms, 6×6×6 k-mesh, 12×12×12 k-mesh for the density of states): 9 s on 4 vCPUs (AMD EPYC).", "Our DFT code, r²SCAN+SOC single point with density of states (6 atoms, 6×6×6 k-mesh, 12×12×12 k-mesh for the density of states): 9 s on 16 vCPUs (AMD EPYC).", "Together these used 7.1 vCPU-minutes."]}}